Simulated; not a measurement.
{"formula": "Sr2OIF", "space_group": "Cmme", "property": "effective masses", "method": {"name": "r²SCAN+rVV10 without spin–orbit coupling or phonons, as the bare bands' conductivity masses, averaged over each edge's carriers at 300 K", "program": "The DFT code and BoltzTraP2 26.3.1", "known_error": "In our tests against HSE06 with spin–orbit coupling, r²SCAN's mean masses were 8% off for the electrons of 12 semiconductors and 13% off for the holes of nine, which were mostly too light."}, "notes": ["A carrier's mass is the harmonic mean over directions.", "The distance to the next band is the least at one k-point, among the states within 0.1 eV of the edge.", "Spin–orbit coupling on its heavy atoms can change the masses markedly.", "Values are capped at 50 mₑ. A heavier mass is only rough, and the interpolation's noise can make it far too light.", "Coordinates of k are in the reciprocal axes of the conventional cell.", "The remaining notes are on the crystal's structure and ground state.", "The gap in r²SCAN+rVV10 is typically 20 to 30% too narrow, by our tests."], "caution": "Some of these results are doubtful; see the notes after them.", "structure": {"cell": {"a": 6.032, "b": 13.343, "c": 6.017}, "sites": [["Sr", "8m", 0, 0.0839, 0.2283], ["O", "4a", 0.25, 0, 0], ["I", "4g", 0, 0.25, 0.744], ["F", "4b", 0.25, 0, 0.5]], "relaxed_in": "r²SCAN+rVV10", "starting_structure": "a calculated one, made by putting other elements into a structure from the Materials Project or the Crystallography Open Database and relaxing it with the learned potential PET-OMat"}, "values": {"electron_mass_mₑ": 0.45, "electron_masses_by_direction_mₑ": {"along a": 0.33, "along c": 0.34, "along b": 1.4}, "electron_density_of_states_mass_mₑ": 0.5, "effective_density_of_conduction_states_at_300_K_per_cm3": 9e+18, "conduction_bottom_at": "Γ", "distance_to_the_next_conduction_band_eV": 0.02, "hole_mass_mₑ": 2.9, "hole_masses_by_direction_mₑ": {"along a": 1.1, "along b": 7.8, "along c": "over 50"}, "hole_density_of_states_mass_mₑ": 5.4, "effective_density_of_valence_states_at_300_K_per_cm3": 3.2e+20, "valence_top_at": "zone-boundary point k = (0, 0, 0.5)", "distance_to_the_next_valence_band_eV": 0.27}, "ground_state": {"method": "r²SCAN+rVV10", "program": "dft", "energy_above_hull_meV_per_atom": 13, "magnetic_order": "none"}, "notes_on_the_results": {"notes": ["Holes, whose edge lies at the zone-boundary point k = (0, 0, 0.5): 1.10 mₑ along a, 7.82 along b and 100 along c, with a harmonic mean of 2.85. Their density-of-states mass, with all bands and valleys, is 5.43 mₑ. At the edge's own wavevector, the next band lies 0.46 eV lower. Among the states within 0.1 eV of the edge, that vertical distance falls to about 0.27 eV.", "HSE06 puts the valence top at Γ, so the holes' masses may differ from these."]}, "run_times": {"this_property": ["r²SCAN+rVV10 single point with band energies (10 atoms, 36 k-points, bands at 42 k-points): 17 s on 4 vCPUs (Intel Xeon).", "r²SCAN+rVV10 single point with band energies, 5 runs (10 atoms, 36 k-points): from 8 s (bands at 248 k-points) to 16 s (bands at 320 k-points) on 16 vCPUs, summing to 53 s.", "BoltzTraP2, band interpolation and Boltzmann transport (10 atoms, 5 bands, 617 irreducible k-points): 17 s on 4 vCPUs (AMD EPYC).", "Together these used 16 vCPU-minutes."]}}